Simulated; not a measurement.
{"property": "charge levels of a point defect", "host": "monoclinic ZrO₂", "formula": "ZrO2", "space_group": "P2_1/c", "defect": "W on a site of Zr", "symbol": "W_Zr", "method": "The defects' values and the gaps are calculated by DFT, and not measured. The main ones are the hybrid HSE06's, with PBE0's and r²SCAN's beside them where those were obtained. The program is the DFT code, a plane-wave PAW code, at 420 eV, with one mean-value k-point in each supercell. In every functional the cell is held at r²SCAN's lattice, and the host's sites and the distances between them are r²SCAN's. At each charge r²SCAN relaxed many starts in the small cell (sites, bonds made or broken, spins and random moves), and the best of those in the main cell. HSE06 then relaxed the best few at the charges that might be stable, with further starts where a carrier might settle on one atom. PBE0, whose gap is wider, relaxed HSE06's lowest states again. Charged cells have Kumagai and Oba's correction (Phys. Rev. B 89, 195205), by our own code, with the static permittivity. Band edges are the perfect crystal's in the same functional, a hybrid's from a coarse mesh plus r²SCAN's change to a fine one, and they aren't shifted to the measured gap. As a check of the size, r²SCAN's lowest structures were relaxed again in the large cell. There is no spin–orbit coupling, dispersion term or vibrational energy. Each run's spin is collinear and fixed. Open shells with no net spin were tried only on dangling bonds in a covalent crystal, or where some moments had turned over by themselves. Holes on separate anions were mostly tried only with parallel spins, so their net spin is undecided.", "known_error": "Against 60 measured levels of pairs, most of them in Si and none a deep one in an oxide, this method's HSE06 missed by 0.09 eV on average and by at most 0.42, so close levels or spins may be in the wrong order, and 14 of the 60 came out metastable or at or beyond a band's edge. Against 18 measured binding energies HSE06 missed by 0.21 eV on average and by at most 0.74, nearly always binding too strongly. Other functionals' values weren't checked against measurements. Levels in wide-gap oxides and nitrides are probably less sure, since they move with the share of exact exchange. The large cell moved about 95% of r²SCAN's levels and bindings by 0.09 eV or less, though it tends to move a layered host's further. Searching 61 defects again, with three times the random moves, found a lower state in HSE06 for 5 of them, by 0.2 to 0.5 eV, and at 7 of 183 stable charges.", "definitions": "Each charge has the lowest sites, shape and spin that were found for it, so a level may join states on unlike sites. Levels are thermodynamic. Stable charges, structures and unlabelled values are HSE06's. A level at or just beyond an edge is of a localised state, and may lie inside the real gap, above all where HSE06's is too narrow. Another functional's values are for the same charges, from its own valence band, and may lie outside its own gap. They're left out where no such state was obtained in it, or its lowest isn't counted. A state isn't counted if a carrier has over 30% of its weight spread on the far half of the atoms, so shallow, hydrogen-like levels are missing, and such a donor or acceptor shows as charged across the gap. Nor is one in which the host breaks down at an extreme charge, by joining its anions with more holes than the parts bring or by further atoms leaving their sites, though most that have a milder charge's shape do count, as do most pairs with v_O at +2. Such states weren't searched in full. A state's energy is its cell's less the perfect cell's, with its electrons exchanged at the valence band's top and no reservoir for its atoms. Its nearest atoms are in Å from its middle. An atom's moment is the spin in its share of the cell, which can be a neighbour's dangling bond's. A small v is a vacancy.", "band_gap_eV": {"HSE06": 5.21, "PBE0": 5.97, "r2SCAN": 4.16}, "stable_charges_in_HSE06": [2, 1, 0, -1], "charge_transition_levels": [{"transition": "(+2/+1)", "above_valence_band_eV": {"HSE06": 2.92, "PBE0": 3.3, "r2SCAN": 2.38, "r2SCAN_in_the_large_cell": 2.38}, "below_conduction_band_in_HSE06_eV": 2.29}, {"transition": "(+1/0)", "above_valence_band_eV": {"HSE06": 3.5, "PBE0": 3.88, "r2SCAN": 2.88, "r2SCAN_in_the_large_cell": 2.87}, "below_conduction_band_in_HSE06_eV": 1.71}, {"transition": "(0/-1)", "above_valence_band_eV": {"HSE06": 4.79, "PBE0": 5.19, "r2SCAN": 4.15, "r2SCAN_in_the_large_cell": 4.15}, "below_conduction_band_in_HSE06_eV": 0.42}], "states": [{"method": "HSE06", "charge": 2, "stable_for_fermi_levels_eV": [0.0, 2.92], "net_spin_μB": 0, "structure": "One W lies on a 7-fold site of Zr, with 7 O at 1.84 to 2.24 Å.", "energy_eV": {"HSE06": -6199.986}, "of_which_Kumagai_Oba_correction_eV": 0.327, "nearest_atoms": ["W 0.00 0.00 0.00", "O -1.11 1.32 0.65", "O -1.52 -1.09 -0.27", "O 0.62 -1.37 1.24", "O 1.47 1.00 -0.87", "O -0.68 0.58 -1.81", "O 1.09 0.99 1.60", "O 1.07 -1.54 -1.23"]}, {"method": "HSE06", "charge": 1, "stable_for_fermi_levels_eV": [2.92, 3.5], "net_spin_μB": 1, "structure": "One W lies on a 7-fold site of Zr, with 7 O at 1.91 to 2.24 Å. Its largest moments, in μB, are 0.74 on W.", "energy_eV": {"HSE06": -6197.065}, "of_which_Kumagai_Oba_correction_eV": 0.084, "nearest_atoms": ["W 0.00 0.00 0.00", "O -1.11 -1.39 0.71", "O -1.54 1.16 -0.26", "O -0.71 -0.61 -1.79", "O 1.50 -1.04 -0.90", "O 0.61 1.47 1.35", "O 1.11 -0.97 1.61", "O 1.09 1.55 -1.20"]}, {"method": "HSE06", "charge": 0, "stable_for_fermi_levels_eV": [3.5, 4.79], "net_spin_μB": 2, "structure": "One W lies on a 7-fold site of Zr, with 7 O at 2.02 to 2.20 Å. Its largest moments, in μB, are 1.48 on W.", "energy_eV": {"HSE06": -6193.565}, "of_which_Kumagai_Oba_correction_eV": 0, "nearest_atoms": ["W 0.00 0.00 0.00", "O -1.67 1.10 -0.24", "O -0.77 -0.69 -1.77", "O -1.22 -1.47 0.77", "O 1.55 -1.11 -0.95", "O 0.62 1.48 1.44", "O 1.05 1.53 -1.17", "O 1.09 -1.01 1.62"]}, {"method": "HSE06", "charge": -1, "stable_for_fermi_levels_eV": [4.79, 5.21], "net_spin_μB": 3, "structure": "One W lies on a 7-fold site of Zr, with 6 O at 2.03 to 2.23 Å. Its largest moments, in μB, are 2.19 on W and 0.11 on O.", "energy_eV": {"HSE06": -6188.778}, "of_which_Kumagai_Oba_correction_eV": 0.076, "nearest_atoms": ["W 0.00 0.00 0.00", "O 1.74 1.03 0.09", "O 0.75 -0.82 1.74", "O 1.08 -1.57 -0.92", "O -1.16 1.49 1.04", "O -1.67 -1.21 0.78", "O -0.75 1.34 -1.62", "O -1.35 -1.30 -2.02"], "next_state_found": {"method": "HSE06", "higher_by_eV": {"HSE06": 0.32}, "net_spin_μB": 1, "structure": "One W lies on a 7-fold site of Zr, with 7 O at 2.03 to 2.22 Å. Its largest moments, in μB, are 0.85 on W."}}, {"method": "HSE06", "charge": -2, "stable_for_fermi_levels_eV": null, "net_spin_μB": 2, "structure": "One W lies 0.39 Å from a 7-fold site of Zr, with 6 O at 2.02 to 2.35 Å and 1 Zr at 2.74 Å. Its largest moments, in μB, are 1.62 on W and -0.14 on Zr.", "energy_eV": {"HSE06": -6183.332}, "of_which_Kumagai_Oba_correction_eV": 0.296}, {"method": "HSE06", "charge": -3, "stable_for_fermi_levels_eV": null, "net_spin_μB": 1, "structure": "One W lies 0.67 Å from a 7-fold site of Zr, with 5 O at 2.02 to 2.26 Å and 2 Zr at 2.61 to 2.88 Å. Of the host's other atoms, these have drawn together: Zr–O from 3.77 to 2.76 Å. Its largest moments, in μB, are 0.70 on W.", "energy_eV": {"HSE06": -6178.298}, "of_which_Kumagai_Oba_correction_eV": 0.638}, {"method": "HSE06", "charge": -4, "stable_for_fermi_levels_eV": null, "net_spin_μB": 0, "structure": "One W lies 0.83 Å from a 7-fold site of Zr, with 4 O at 1.92 to 2.17 Å and 3 Zr at 2.68 to 2.84 Å.", "energy_eV": {"HSE06": -6172.254}, "of_which_Kumagai_Oba_correction_eV": 1.169}], "search": {"charges_tried": [-4, -3, -2, -1, 0, 1, 2, 3], "r2SCAN_relaxations_in_the_small_cell": 429, "r2SCAN_relaxations_in_the_main_cell": 37, "HSE06_relaxations": 17}, "host_crystal": {"lattice": "relaxed in r²SCAN", "primitive_cell_Å": ["5.1540 0.0000 -0.0098", "0.0000 5.2256 0.0000", "-0.8618 0.0000 5.2606"], "atoms_Å": ["Zr 0.9036 0.2201 1.5249", "Zr 3.3885 5.0055 3.7259", "Zr 3.8195 2.8328 1.0956", "Zr 0.4727 2.3927 4.1552", "O -0.1904 3.8812 2.7459", "O 4.4826 1.3444 2.5049", "O 4.0516 1.2684 5.1352", "O 0.2405 3.9572 0.1156", "O 1.6574 0.8734 3.4432", "O 2.6348 4.3522 1.8076", "O 2.2039 3.4861 4.4379", "O 2.0883 1.7394 0.8129"], "static_permittivity_in_r2SCAN_xx_yy_zz": [22.5, 21.0, 16.8], "supercells": {"small": {"atoms": 72, "nearest_image_Å": 9.6}, "main": {"atoms": 144, "nearest_image_Å": 12.5, "matrix": [[-1, -2, -1], [1, -2, 1], [-2, 1, 1]], "k_point": [0.23, -0.23, 0.208]}, "large": {"atoms": 288, "nearest_image_Å": 16}}}, "notes_on_the_results": {"notes_with_values_in_HSE06_unless_they_name_another_method": ["In HSE06 the host traps a hole by itself, 0.17 eV from the band's edge, so a further one that a defect holds no more than 0.05 eV deeper isn't counted."]}, "run_times": ["search of many r²SCAN relaxations, four at a time, in the small cell, 8 runs (72 atoms): 500 to 1,441 s each on 16 vCPUs (AMD EPYC, Intel Xeon).", "r²SCAN relaxation, in the main cell, 38 runs: 39 to 550 s each on 8 vCPUs (AMD EPYC, Intel Xeon).", "HSE06 band edges, in the primitive cell (12 atoms): 15 s on 32 vCPUs (AMD EPYC).", "r²SCAN band edges, in the primitive cell, 2 runs (12 atoms): 4 to 33 s each on 32 vCPUs (AMD EPYC).", "HSE06 relaxation, in the main cell, 18 runs: 7 to 19 s each on one H100.", "r²SCAN relaxation, in the large cell, 7 runs: 4 to 12 s each on one H100.", "PBE0 relaxation, in the main cell, 7 runs: 5 to 11 s each on one H100.", "PBE0 band edges, in the primitive cell (12 atoms): 13 s on 32 vCPUs (AMD EPYC)."]}